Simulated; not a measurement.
{"fragment": "SiHCl3", "formula": "SiHCl3", "covered_by": "CH3*, 6 in the cell, or 3.8 a nm²", "face": "PtSi(011)", "about": "Part of a network of reactions for the thermal atomic layer deposition of PtSi on itself. The slab was cut from the crystal at rev-vdW-DF2's lattice (a = 5.657, b = 3.626, c = 5.967 Å), and is 8.2 Å thick, with its lowest 50% of atoms held and Si outermost. In rev-vdW-DF2 it had the lowest surface energy of 37 endings of 9 low-index faces that aren't polar, each in its smallest cell, at chemical potentials midway between those of the film's equilibria with its two neighbouring solids. In rev-vdW-DF2's tests of this slab with Cl, CO and an adatom, a finer k-mesh than the energies' moved an energy of adsorption by up to 0.02 eV (1.4%), and more held layers by 0.11 eV (9.7%), where the percentages are of those energies' mean size.", "method": "Plane-wave PAW DFT in our DFT code. rev-vdW-DF2 made the structures and vibrations, from starts that learned potentials proposed, and r²SCAN+rVV10, optB88-vdW and RPBE are single points on those structures. optB88-vdW is close kin to rev-vdW-DF2, so their agreement shows little. RPBE has no dispersion, so it binds large fragments too weakly, to the slab and to each other. A star marks what is adsorbed. Energies are electronic, with no zero-point energy unless they say so. PET-MAD ran with D3 dispersion. The slab is Pt48Si48, with its lowest 48 atoms held, in a cell of 1.58 nm² by 25 Å, with a dipole correction. Its k-mesh is 2×2 shifted for structures and 2×2 shifted for energies, which are extrapolated from a Gaussian smearing of 0.2 eV. Each energy had a search for lower electronic states. rev-vdW-DF2's also tested for a magnet, and the other methods have spin only where it found one. In a bond or a structure the slab's atoms are marked (s) and the layer's (l), and z is from the slab's highest atom under the layer alone. Atoms count as bonded within 1.22 times the sum of their covalent radii plus 0.1 Å, and hollows of different stacking aren't told apart. Wavenumbers are with the slab held still, so by the reduced mass the stretch of a bond to one of its atoms is too low, by up to about half where that atom is much the lighter. The layer is held still too, so the stretch of a heavy atom's bond to one of its light atoms can be several times too low. The layer's copies are spectators, and whatever the equation names is added to them. Every structure has that same count, which stay whole on the slab but are arranged anew, and its energy is taken against the layer alone, as its own search arranged it, which needn't be the lowest way. What is added can squeeze the spectators into the rest of a small cell, which can cost more than on a wide face at this coverage. Only a metal atom that is added, bare or in a complex, may bond to spectators, and not if one of its ligands is their like. Any other bond to one counts as another species, and so as another step. Whether such a layer would form, or last at a process's temperature, isn't tested here.", "the_layer_alone_in_rev-vdW-DF2": {"copies_by_their_bonds": {"C to 1 Si": 6}}, "known_errors": ["Against 9 binding energies of H, O and small molecules on Ru, Rh and Ir, derived from measurements, the mean absolute error was 0.33 eV (29% of the mean size) in rev-vdW-DF2, 0.49 (43%) in r²SCAN+rVV10, 0.33 (29%) in optB88-vdW and 0.29 (25%) in RPBE. In rev-vdW-DF2, all of them were too strong. RPBE's error is mostly that of NH₃ and two alkanes, which it binds too weakly or not at all. In rev-vdW-DF2, 7 differences between them of over 0.2 eV (0.61 on average) were 25% off, and 100% had the right sign. So rev-vdW-DF2 missed our pass mark (0.2 eV and 25%, with differences under 50% off and 85% right in sign). Trends between faces are barely tested. No measured case had a halogen, a precursor or a large ligand, or was on Mo or a compound.", "That check is of clean faces. Among spectators only two values were checked, water's binding among O on Ru and CO's barrier to burning among O on Rh (with 0.44 of a layer, against the measured 0.5), and the mean absolute error was 0.18 eV (20% of the mean size) in rev-vdW-DF2, 0.33 (37%) in r²SCAN+rVV10, 0.18 (21%) in optB88-vdW and 0.27 (30%) in RPBE. These are too few for a pass.", "A lower arrangement may exist. A fragment that is no step's reactant has seldom had such a start.", "Of 161 random states and tops on covered faces, a search twice as long from another seed found one lower by over 0.1 eV for 29 (18%), by 1.12 eV at most, and only a higher one for 25. It found one for 1 of the 2 that had none.", "In 14 random cases with no spin in the narrower cells, VASP's r²SCAN+rVV10 gave the saddles' heights over their two ends within 0.008 eV of this program's on average (1.0% of their mean size), and 0.04 eV at worst."], "search": "The learned potential PET-MAD relaxed 56 starts, and then 48 changes to the lowest. The starts brought the free molecule down onto the layer or into a hole in it, or took its poses from the clean face, so a lower form may lie behind a barrier. Another learned potential relaxed the lowest again. DFT relaxed 5 of the proposed structures.", "reaction": "SiHCl3(g) → SiHCl3*", "its_energy_eV": {"covered": {"rev-vdW-DF2": -0.48, "r²SCAN+rVV10": -0.51, "optB88-vdW": -0.61, "RPBE": 0.25, "range": "0.86 eV, 186% of their mean size (0.13 eV without RPBE)", "signs": "differ, but only by RPBE's"}, "clean": {"rev-vdW-DF2": -0.37, "r²SCAN+rVV10": -0.42, "optB88-vdW": -0.49, "RPBE": 0.23}}, "rise_from_the_clean_face_eV": {"rev-vdW-DF2": -0.1, "r²SCAN+rVV10": -0.09, "optB88-vdW": -0.12, "RPBE": 0.02, "range": "0.14 eV, of values near zero (0.03 eV without RPBE)", "signs": "too near zero to tell"}, "in_rev-vdW-DF2": {"bonded": "it lies clear of the slab", "bonded_on_the_clean_face": "no bond to the slab", "bonds_to_the_slab_Å": "none, and the nearest contact is 3.13 Å", "own_bonds_Å": {"Cl1–Si2": 2.06, "Si2–H3": 1.48, "Si2–Cl4": 2.05, "Si2–Cl5": 2.05}, "bader_charge_e": -0.05, "bader_charges_e": {"Cl1": -0.74, "Si2": 2.78, "H3": -0.62, "Cl4": -0.73, "Cl5": -0.74}, "work_function_eV": {"the_layer_alone": 4.23, "with_it": 4.43}, "wavenumbers_cm-1": "16 27 28 39 40 47 165 166 233 457 551 561 742 758 2200", "to_the_nearest_spectators_Å": ["Cl1–H(l) 3.07", "Cl1–H(l) 3.20", "Cl4–H(l) 3.26"], "structure_Å": "Cl1 0.00 0.00 3.74; Si2 -1.82 0.72 3.11; H3 -1.67 1.46 1.83; Cl4 -2.54 1.99 4.55; Cl5 -3.12 -0.84 2.89; H(l) 2.19 1.58 2.29; H(l) -0.17 -2.81 2.21; H(l) -4.37 3.54 2.35"}, "run_times": ["a search for a fragment's layers with the learned potential PET-MAD (176 atoms): 6,573 s on 16 vCPUs (AMD EPYC).", "anneals by molecular dynamics, and relaxations with a learned potential, and not DFT (120 atoms): 118 s on one shared H100.", "relaxations with a learned potential, and not DFT, 2 runs (120 to 125 atoms): 1 to 2 s each on one shared H100.", "rev-vdW-DF2 relaxation of a slab in our DFT code, 9 runs (120 to 125 atoms): 216 to 528 s each on 16 vCPUs (AMD EPYC, Intel Xeon).", "rev-vdW-DF2 single point on a slab in our DFT code, with a search for lower electronic states, 3 runs (120 to 125 atoms): 105 to 474 s each on 16 vCPUs (AMD EPYC, Intel Xeon).", "a search for a fragment's poses with the learned potential PET-MAD (101 atoms): 455 s on 16 vCPUs (AMD EPYC).", "a search for a fragment's poses among spectators with the learned potential PET-MAD (125 atoms): 914 s on 16 vCPUs (Intel Xeon).", "r²SCAN+rVV10 single point on a slab in our DFT code, with a search for lower electronic states, 2 runs (120 to 125 atoms): 239 to 512 s each on 16 vCPUs (AMD EPYC).", "optB88-vdW single point on a slab in our DFT code, with a search for lower electronic states, 2 runs (120 to 125 atoms): 70 to 116 s each on 16 vCPUs (AMD EPYC, Intel Xeon).", "RPBE single point on a slab in our DFT code, with a search for lower electronic states, 2 runs (120 to 125 atoms): 33 to 45 s each on 16 vCPUs (AMD EPYC).", "rev-vdW-DF2 force constants of an adsorbate by finite differences in our DFT code (125 atoms): 1,324 s on 16 vCPUs (Intel Xeon)."]}